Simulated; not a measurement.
{"series": "Core levels after adsorption of compounds of Mo on α-cristobalite SiO₂(101) with 4.9 single silanols per nm²", "what_changes": "the ligands", "about": "These values are gathered from the members' own records, and the series may have further members that aren't given here. A pair of members is compared in the methods that have both. The methods disagree on it if two put it in opposite orders, each by more than any stated margin, and it's otherwise too close to tell if one is within that margin. Signs are counted likewise. A percentage is null where the mean size is within the margin. Agreement between methods doesn't show that they're right.", "quantities": [{"quantity": "Mo 3d5/2 binding energy from the clean face's vacuum level, in eV", "methods_and_checks": ["Plane-wave PAW DFT in VASP 6.6.1, as the difference of total energies with and without a core hole, corrected on a surface for the hole's periodic images. Each functional takes the same structure, which r²SCAN+rVV10 in our DFT code relaxed, mostly from a learned potential's proposal. Each element's binding energies are tied to one measured line, so the functionals' agreement on their size shows little, and it's their changes between members that test them. The runs have a frozen core, and on our test molecules r²SCAN's 2p shifts of Al, Si, P and S were on average 6 to 7% larger than all-electron PySCF's, by up to 0.6 eV, and some metals' were off by as large a share or more. A small shift whose initial- and final-state parts nearly cancel can be off by a larger one. A member with unlike atoms of an element gives the sort that its note names. Unless the quantity names an element, that atom can be of another element from one member to the next, as the one that binds comes first. Outside metals each face has its own zero, its vacuum level, so a change of binding energy between faces includes that of their potentials, and spectra wouldn't show it as it stands. Members can differ in their site and coverage, and their own records have the known errors."], "members": [{"member": "MoOCl4", "note": "3d5/2 of Mo in MoOCl4, bonded to O and 4 Cl, and to O of the surface; its own record has a doubt; its sort is unchecked against measurements. Its energy was slow to settle, probably as electrons drifted into a level that the hole pulls down, so every functional's value may include some or all of that transfer. Its values, but for PBEsol's, are from a second start, which stops sooner, with less transfer of electrons, and where a transfer is real the first may be the better.", "HSE06": 239.88, "PBEsol": 238.52}, {"member": "MoCl5", "note": "3d5/2 of Mo in MoCl5, bonded to 5 Cl, and to O of the surface; its own record has a doubt; its sort is unchecked against measurements", "r²SCAN": 238.26, "HSE06": 239.01}, {"member": "Mo(C6H6)2", "note": "3d5/2 of Mo in Mo(C6H6)2 (which has no bond to the surface), bonded to 12 C; its sort is unchecked against measurements", "r²SCAN": 232.6, "HSE06": 232.68, "PBEsol": 232.7}, {"member": "Mo(NMe2)4", "note": "3d5/2 of Mo in Mo(NMe2)4 (which has no bond to the surface), bonded to 4 N; its sort is unchecked against measurements", "r²SCAN": 233.72, "HSE06": 234.25, "PBEsol": 233.47}, {"member": "Mo(NtBu)2(NMe2)2", "note": "3d5/2 of Mo in Mo(NtBu)2(NMe2)2 (which has no bond to the surface), bonded to 4 N; its sort is unchecked against measurements", "r²SCAN": 236.04, "HSE06": 236.63, "PBEsol": 235.68}]}, {"quantity": "shift of the named atom's line from the free molecule's, in eV", "methods_and_checks": ["Plane-wave PAW DFT in VASP 6.6.1, as the difference of total energies with and without a core hole, corrected on a surface for the hole's periodic images. Each functional takes the same structure, which r²SCAN+rVV10 in our DFT code relaxed, mostly from a learned potential's proposal. Each element's binding energies are tied to one measured line, so the functionals' agreement on their size shows little, and it's their changes between members that test them. The runs have a frozen core, and on our test molecules r²SCAN's 2p shifts of Al, Si, P and S were on average 6 to 7% larger than all-electron PySCF's, by up to 0.6 eV, and some metals' were off by as large a share or more. A small shift whose initial- and final-state parts nearly cancel can be off by a larger one. A member with unlike atoms of an element gives the sort that its note names. Unless the quantity names an element, that atom can be of another element from one member to the next, as the one that binds comes first. Outside metals each face has its own zero, its vacuum level, so a change of binding energy between faces includes that of their potentials, and spectra wouldn't show it as it stands. Members can differ in their site and coverage, and their own records have the known errors."], "members": [{"member": "MoOCl4", "note": "3d5/2 of Mo in MoOCl4, bonded to O and 4 Cl, and to O of the surface; counted from free MoOCl4's Mo bonded to O and 4 Cl; its own record has a doubt; its sort is unchecked against measurements. Its energy was slow to settle, probably as electrons drifted into a level that the hole pulls down, so every functional's value may include some or all of that transfer. Its values, but for PBEsol's, are from a second start, which stops sooner, with less transfer of electrons, and where a transfer is real the first may be the better.", "HSE06": -0.9, "PBEsol": -1.01}, {"member": "Mo(C6H6)2", "note": "3d5/2 of Mo in Mo(C6H6)2 (which has no bond to the surface), bonded to 12 C; counted from free Mo(C6H6)2's Mo bonded to 12 C; its sort is unchecked against measurements", "r²SCAN": 0.18, "HSE06": 0.16, "PBEsol": 0.14}, {"member": "Mo(NMe2)4", "note": "3d5/2 of Mo in Mo(NMe2)4 (which has no bond to the surface), bonded to 4 N; counted from free Mo(NMe2)4's Mo bonded to 4 N; its sort is unchecked against measurements", "r²SCAN": 0.22, "HSE06": 0.22, "PBEsol": 0.19}, {"member": "Mo(NtBu)2(NMe2)2", "note": "3d5/2 of Mo in Mo(NtBu)2(NMe2)2 (which has no bond to the surface), bonded to 4 N; counted from free Mo(NtBu)2(NMe2)2's Mo bonded to 4 N; its sort is unchecked against measurements", "r²SCAN": 0.86, "HSE06": 0.87, "PBEsol": 0.85}]}, {"quantity": "Cl 2p3/2 binding energy from the clean face's vacuum level, in eV", "methods_and_checks": ["Plane-wave PAW DFT in VASP 6.6.1, as the difference of total energies with and without a core hole, corrected on a surface for the hole's periodic images. Each functional takes the same structure, which r²SCAN+rVV10 in our DFT code relaxed, mostly from a learned potential's proposal. Each element's binding energies are tied to one measured line, so the functionals' agreement on their size shows little, and it's their changes between members that test them. The runs have a frozen core, and on our test molecules r²SCAN's 2p shifts of Al, Si, P and S were on average 6 to 7% larger than all-electron PySCF's, by up to 0.6 eV, and some metals' were off by as large a share or more. A small shift whose initial- and final-state parts nearly cancel can be off by a larger one. A member with unlike atoms of an element gives the sort that its note names. Unless the quantity names an element, that atom can be of another element from one member to the next, as the one that binds comes first. Outside metals each face has its own zero, its vacuum level, so a change of binding energy between faces includes that of their potentials, and spectra wouldn't show it as it stands. Members can differ in their site and coverage, and their own records have the known errors."], "members": [{"member": "MoOCl4", "note": "2p3/2 of Cl in MoOCl4, bonded to Mo; its sort is unchecked against measurements", "r²SCAN": 204.74, "HSE06": 204.78, "PBEsol": 204.72}, {"member": "MoCl5", "note": "2p3/2 of Cl in MoCl5, bonded to Mo; the mean of 4 at 204.51 and 1 at 205.21 in r²SCAN; its sort is unchecked against measurements", "r²SCAN": 204.65, "HSE06": 204.69}], "agreement": {"margin": 0.1, "all methods": {"on_each_member's_sign": {"agree": 2, "disagree": 0}, "on_each_pair's_order": {"agree": 0, "disagree": 0, "too_close_to_tell": 1}}, "HSE06 against r²SCAN": {"on_each_member's_sign": {"agree": 2, "disagree": 0}, "on_each_pair's_order": {"agree": 0, "disagree": 0, "too_close_to_tell": 1}, "mean_difference": 0.04, "mean_absolute_difference_as_percent_of_the_mean_size": 0.0, "mean_absolute_difference_in_changes_between_members_as_percent_of_their_mean_size": null}}}, {"quantity": "shift from the substrate's own line, of a surface atom that the species has changed, in eV", "methods_and_checks": ["Plane-wave PAW DFT in VASP 6.6.1, as the difference of total energies with and without a core hole, corrected on a surface for the hole's periodic images. Each functional takes the same structure, which r²SCAN+rVV10 in our DFT code relaxed, mostly from a learned potential's proposal. Each element's binding energies are tied to one measured line, so the functionals' agreement on their size shows little, and it's their changes between members that test them. The runs have a frozen core, and on our test molecules r²SCAN's 2p shifts of Al, Si, P and S were on average 6 to 7% larger than all-electron PySCF's, by up to 0.6 eV, and some metals' were off by as large a share or more. A small shift whose initial- and final-state parts nearly cancel can be off by a larger one. A member with unlike atoms of an element gives the sort that its note names. Unless the quantity names an element, that atom can be of another element from one member to the next, as the one that binds comes first. Outside metals each face has its own zero, its vacuum level, so a change of binding energy between faces includes that of their potentials, and spectra wouldn't show it as it stands. Members can differ in their site and coverage, and their own records have the known errors."], "members": [{"member": "MoOCl4", "note": "1s of surface O bonded to H and Si, and to Mo of the species; its sort is unchecked against measurements", "r²SCAN": 0.74, "HSE06": 0.78, "PBEsol": 0.66}, {"member": "MoCl5", "note": "1s of surface O bonded to H and Si, and to Mo of the species; its sort is unchecked against measurements", "r²SCAN": 1.25, "HSE06": 1.29}], "agreement": {"margin": 0.1, "all methods": {"on_each_member's_sign": {"agree": 2, "disagree": 0}, "on_each_pair's_order": {"agree": 1, "disagree": 0}}, "HSE06 against r²SCAN": {"on_each_member's_sign": {"agree": 2, "disagree": 0}, "on_each_pair's_order": {"agree": 1, "disagree": 0}, "mean_difference": 0.04, "mean_absolute_difference_as_percent_of_the_mean_size": 4.0, "mean_absolute_difference_in_changes_between_members_as_percent_of_their_mean_size": 0.0}}}, {"quantity": "C 1s binding energy from the clean face's vacuum level, in eV", "methods_and_checks": ["Plane-wave PAW DFT in VASP 6.6.1, as the difference of total energies with and without a core hole, corrected on a surface for the hole's periodic images. Each functional takes the same structure, which r²SCAN+rVV10 in our DFT code relaxed, mostly from a learned potential's proposal. Each element's binding energies are tied to one measured line, so the functionals' agreement on their size shows little, and it's their changes between members that test them. The runs have a frozen core, and on our test molecules r²SCAN's 2p shifts of Al, Si, P and S were on average 6 to 7% larger than all-electron PySCF's, by up to 0.6 eV, and some metals' were off by as large a share or more. A small shift whose initial- and final-state parts nearly cancel can be off by a larger one. A member with unlike atoms of an element gives the sort that its note names. Unless the quantity names an element, that atom can be of another element from one member to the next, as the one that binds comes first. Outside metals each face has its own zero, its vacuum level, so a change of binding energy between faces includes that of their potentials, and spectra wouldn't show it as it stands. Members can differ in their site and coverage, and their own records have the known errors."], "members": [{"member": "Mo(C6H6)2", "note": "1s of C in Mo(C6H6)2 (which has no bond to the surface), bonded to H, 2 C and Mo; its sort is unchecked against measurements", "r²SCAN": 290.04, "HSE06": 290.09, "PBEsol": 290.14}, {"member": "Mo(NMe2)4", "note": "1s of C in Mo(NMe2)4 (which has no bond to the surface), bonded to 3 H and N; its sort is unchecked against measurements", "r²SCAN": 290.66, "HSE06": 290.72, "PBEsol": 290.6}, {"member": "Mo(NtBu)2(NMe2)2", "note": "1s of C in Mo(NtBu)2(NMe2)2 (which has no bond to the surface), bonded to 3 H and N; its sort is unchecked against measurements", "r²SCAN": 291.24, "HSE06": 291.27, "PBEsol": 291.17}], "agreement": {"margin": 0.1, "all methods": {"on_each_member's_sign": {"agree": 3, "disagree": 0}, "on_each_pair's_order": {"agree": 3, "disagree": 0}}, "HSE06 against r²SCAN": {"on_each_member's_sign": {"agree": 3, "disagree": 0}, "on_each_pair's_order": {"agree": 3, "disagree": 0}, "mean_difference": 0.0467, "mean_absolute_difference_as_percent_of_the_mean_size": 0.0, "mean_absolute_difference_in_changes_between_members_as_percent_of_their_mean_size": 2.5}, "PBEsol against r²SCAN": {"on_each_member's_sign": {"agree": 3, "disagree": 0}, "on_each_pair's_order": {"agree": 3, "disagree": 0}, "mean_difference": -0.01, "mean_absolute_difference_as_percent_of_the_mean_size": 0.0, "mean_absolute_difference_in_changes_between_members_as_percent_of_their_mean_size": 14.2}}}, {"quantity": "N 1s binding energy from the clean face's vacuum level, in eV", "methods_and_checks": ["Plane-wave PAW DFT in VASP 6.6.1, as the difference of total energies with and without a core hole, corrected on a surface for the hole's periodic images. Each functional takes the same structure, which r²SCAN+rVV10 in our DFT code relaxed, mostly from a learned potential's proposal. Each element's binding energies are tied to one measured line, so the functionals' agreement on their size shows little, and it's their changes between members that test them. The runs have a frozen core, and on our test molecules r²SCAN's 2p shifts of Al, Si, P and S were on average 6 to 7% larger than all-electron PySCF's, by up to 0.6 eV, and some metals' were off by as large a share or more. A small shift whose initial- and final-state parts nearly cancel can be off by a larger one. A member with unlike atoms of an element gives the sort that its note names. Unless the quantity names an element, that atom can be of another element from one member to the next, as the one that binds comes first. Outside metals each face has its own zero, its vacuum level, so a change of binding energy between faces includes that of their potentials, and spectra wouldn't show it as it stands. Members can differ in their site and coverage, and their own records have the known errors."], "members": [{"member": "Mo(NMe2)4", "note": "1s of N in Mo(NMe2)4 (which has no bond to the surface), bonded to 2 C and Mo; its sort is unchecked against measurements", "r²SCAN": 403.15, "HSE06": 403.18, "PBEsol": 403.31}, {"member": "Mo(NtBu)2(NMe2)2", "note": "1s of N in Mo(NtBu)2(NMe2)2 (which has no bond to the surface), bonded to 2 C and Mo; its sort is unchecked against measurements", "r²SCAN": 403.92, "HSE06": 403.98, "PBEsol": 404.08}], "agreement": {"margin": 0.1, "all methods": {"on_each_member's_sign": {"agree": 2, "disagree": 0}, "on_each_pair's_order": {"agree": 1, "disagree": 0}}, "HSE06 against r²SCAN": {"on_each_member's_sign": {"agree": 2, "disagree": 0}, "on_each_pair's_order": {"agree": 1, "disagree": 0}, "mean_difference": 0.045, "mean_absolute_difference_as_percent_of_the_mean_size": 0.0, "mean_absolute_difference_in_changes_between_members_as_percent_of_their_mean_size": 3.9}, "PBEsol against r²SCAN": {"on_each_member's_sign": {"agree": 2, "disagree": 0}, "on_each_pair's_order": {"agree": 1, "disagree": 0}, "mean_difference": 0.16, "mean_absolute_difference_as_percent_of_the_mean_size": 0.0, "mean_absolute_difference_in_changes_between_members_as_percent_of_their_mean_size": 0.0}}}]}